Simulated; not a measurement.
{"formula": "Cu7Ag", "space_group": "Cmmm", "property": "electric field gradients and quadrupole couplings", "method": {"name": "r²SCAN", "program": "dft", "known_error": "In our tests on 74 crystals, 83 quadrupole couplings of various elements lay typically 10% from the measured ones, and within 25% four times in five, though small ones can be far off."}, "notes": ["The gradients are for atoms at rest. Vzz is the tensor's principal value of largest size. A coupling is the size of eQVzz/h, for the isotope's tabulated quadrupole moment Q (Stone, IAEA, INDC(NDS)-0833, 2021). A site's number counts its element's sites in the structure's order."], "caution": "Some of these results are doubtful; see the notes after them.", "structure": {"cell": {"a": 5.184, "b": 7.229, "c": 5.215}, "sites": [["Cu", "2a", 0, 0, 0], ["Cu", "2b", 0.5, 0, 0], ["Cu", "2c", 0.5, 0, 0.5], ["Cu", "8m", 0.25, 0.25, 0.239], ["Ag", "2d", 0, 0, 0.5]], "relaxed_in": "r²SCAN", "starting_structure": "a calculated one from the Open Quantum Materials Database"}, "values": {"sites": {"Cu1": {"Vzz_1e21_V_per_m2": -0.2, "asymmetry": 0.82, "Vzz_axis": "along c (towards a neighbouring Ag)", "isotope": "63Cu", "quadrupole_coupling_size_MHz": 1.04, "highest_NQR_line_MHz": 0.575}, "Cu2": {"Vzz_1e21_V_per_m2": -0.4, "asymmetry": 0.33, "Vzz_axis": "along b", "isotope": "63Cu", "quadrupole_coupling_size_MHz": 2.15, "highest_NQR_line_MHz": 1.09}, "Cu3": {"Vzz_1e21_V_per_m2": 0.7, "asymmetry": 0.71, "Vzz_axis": "along b", "isotope": "63Cu", "quadrupole_coupling_size_MHz": 3.74, "highest_NQR_line_MHz": 2.02}, "Cu4": {"Vzz_1e21_V_per_m2": -0.2, "asymmetry": 0.72, "Vzz_axis": "at 90° to its shortest bond (to Cu)", "isotope": "63Cu", "quadrupole_coupling_size_MHz": 1.08, "highest_NQR_line_MHz": 0.587}, "Ag": {"Vzz_1e21_V_per_m2": 0.84, "asymmetry": 0.32}}}, "ground_state": {"method": "r²SCAN", "program": "dft", "energy_above_hull_meV_per_atom": 64, "magnetic_order": "none"}, "notes_on_the_results": {"notes": ["At Cu1, a coarser mesh of k-points changes the gradient by 19%.", "At Cu2, a coarser mesh of k-points changes the gradient by 10%.", "At Cu4, a coarser mesh of k-points changes the gradient by 14%.", "By Löwdin's projections, Cu2's d orbitals hold 9.81 electrons, and dxy + dx²−y² − (dxz + dyz)/2 − dz² is 0.00, with z along the axis of Vzz; Cu3's d orbitals hold 9.81 electrons, and dxy + dx²−y² − (dxz + dyz)/2 − dz² is 0.00, with z along the axis of Vzz; Cu4's d orbitals hold 9.81 electrons, and dxy + dx²−y² − (dxz + dyz)/2 − dz² is 0.00, with z along the axis of Vzz. These counts move charge from anions to cations, so they compare only between sites with like neighbours, and to about 0.03 electron. A positive imbalance makes Vzz more positive, but uneven p orbitals, which aren't counted, often outweigh it.", "At Ag, a coarser mesh of k-points may change the gradient by up to a quarter, or by 0.04 × 10²¹ V/m² where it is small.", "Where the asymmetry is near 1, Vzz's sign and axis say little.", "The remaining notes are on the crystal's structure and ground state.", "Another structure of this formula, one from OQMD in space group Pmmm, lies 13 meV per atom below the crystal."]}, "run_times": {"this_property": ["r²SCAN single point with electric field gradients, 2 runs (8 atoms): 16 s (1,960 k-points) and 32 s (4,212 k-points) on 16 vCPUs (AMD EPYC).", "r²SCAN single point (8 atoms, 1,008 k-points): 52 s on 4 vCPUs (AMD EPYC).", "Together these used 16 vCPU-minutes."]}}